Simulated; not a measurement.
{"formula": "CaGaN", "space_group": "P4/nmm", "property": "band gap", "method": {"name": "HSE06, without phonons or spin–orbit coupling", "program": "dft", "known_error": "In our tests HSE06 closed several narrow gaps, of up to 0.3 eV, and an optical one of 0.75 eV. A zero can also be false where the real crystal has a lower symmetry."}, "notes": ["The calculation keeps the crystal's symmetry, so it could miss a gap that needs orbitals or charges to order, or atoms to pair."], "values": {"band_gap_eV": 0.0}, "structure": {"origin_choice": 2, "cell": {"a": 3.562, "c": 7.504}, "sites": [["Ca", "2c", 0.25, 0.25, 0.1487], ["Ga", "2c", 0.25, 0.25, 0.5822], ["N", "2c", 0.25, 0.25, 0.8276]], "relaxed_in": "r²SCAN", "starting_structure": "a measured one from the Crystallography Open Database"}, "ground_state": {"method": "r²SCAN", "program": "dft", "energy_above_hull_meV_per_atom": 0, "band_gap_eV": 0.0, "magnetic_order": "none"}, "run_times": {"this_property": ["HSE06 single point with band energies (6 atoms, 144 k-points, bands at 3 k-points): 22 s on 16 vCPUs (AMD EPYC)."]}}